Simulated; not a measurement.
{"series": "Core levels of the products of the adsorption of Cr(CO)6 on the close-packed faces of bare metals", "what_changes": "the metal", "about": "These values are gathered from the members' own records, and the series may have further members that aren't given here. A pair of members is compared in the methods that have both. The methods disagree on it if two put it in opposite orders, each by more than any stated margin, and it's otherwise too close to tell if one is within that margin. Signs are counted likewise. A percentage is null where the mean size is within the margin. Agreement between methods doesn't show that they're right.", "quantities": [{"quantity": "Cr 2p3/2 binding energy from the Fermi level, in eV", "methods_and_checks": ["Plane-wave PAW DFT in VASP 6.6.1, as the difference of total energies with and without a core hole, corrected on a surface for the hole's periodic images. Each functional takes the same structure, which r²SCAN+rVV10 in our DFT code relaxed, mostly from a learned potential's proposal. Each element's binding energies are tied to one measured line, so the functionals' agreement on their size shows little, and it's their changes between members that test them. The runs have a frozen core, and on our test molecules r²SCAN's 2p shifts of Al, Si, P and S were on average 6 to 7% larger than all-electron PySCF's, by up to 0.6 eV, and some metals' were off by as large a share or more. A small shift whose initial- and final-state parts nearly cancel can be off by a larger one. A member with unlike atoms of an element gives the sort that its note names. Unless the quantity names an element, that atom can be of another element from one member to the next, as the one that binds comes first. Outside metals each face has its own zero, its vacuum level, so a change of binding energy between faces includes that of their potentials, and spectra wouldn't show it as it stands. Members can differ in their site and coverage, and their own records have the known errors."], "members": [{"member": "bare Cu(111)", "note": "2p3/2 of Cr in C5CrO5, bonded to 5 C, and to 2 Cu of the surface; its sort is unchecked against measurements", "r²SCAN": 574.33, "RPBE": 574.38, "PBEsol": 574.31}, {"member": "bare Ru(0001)", "note": "2p3/2 of Cr in C4CrO4, bonded to 4 C, and to 3 Ru of the surface; its sort is unchecked against measurements", "r²SCAN": 573.67, "RPBE": 573.74, "PBEsol": 573.71}, {"member": "bare Rh(111)", "note": "2p3/2 of Cr in C4CrO4, bonded to 4 C, and to 3 Rh of the surface; its sort is unchecked against measurements", "r²SCAN": 573.88, "RPBE": 573.92, "PBEsol": 573.88}, {"member": "bare Ir(111)", "note": "2p3/2 of Cr in C4CrO4, bonded to 4 C, and to 3 Ir of the surface; its sort is unchecked against measurements", "r²SCAN": 573.78, "RPBE": 573.84, "PBEsol": 573.8}], "agreement": {"margin": 0.1, "all methods": {"on_each_member's_sign": {"agree": 4, "disagree": 0}, "on_each_pair's_order": {"agree": 4, "disagree": 0, "too_close_to_tell": 2}}, "RPBE against r²SCAN": {"on_each_member's_sign": {"agree": 4, "disagree": 0}, "on_each_pair's_order": {"agree": 4, "disagree": 0, "too_close_to_tell": 2}, "mean_difference": 0.055, "mean_absolute_difference_as_percent_of_the_mean_size": 0.0, "mean_absolute_difference_in_changes_between_members_as_percent_of_their_mean_size": 4.8}, "PBEsol against r²SCAN": {"on_each_member's_sign": {"agree": 4, "disagree": 0}, "on_each_pair's_order": {"agree": 4, "disagree": 0, "too_close_to_tell": 2}, "mean_difference": 0.01, "mean_absolute_difference_as_percent_of_the_mean_size": 0.0, "mean_absolute_difference_in_changes_between_members_as_percent_of_their_mean_size": 9.6}}}, {"quantity": "shift from free Cr(CO)6's Cr bonded to 6 C, in eV", "methods_and_checks": ["Plane-wave PAW DFT in VASP 6.6.1, as the difference of total energies with and without a core hole, corrected on a surface for the hole's periodic images. Each functional takes the same structure, which r²SCAN+rVV10 in our DFT code relaxed, mostly from a learned potential's proposal. Each element's binding energies are tied to one measured line, so the functionals' agreement on their size shows little, and it's their changes between members that test them. The runs have a frozen core, and on our test molecules r²SCAN's 2p shifts of Al, Si, P and S were on average 6 to 7% larger than all-electron PySCF's, by up to 0.6 eV, and some metals' were off by as large a share or more. A small shift whose initial- and final-state parts nearly cancel can be off by a larger one. A member with unlike atoms of an element gives the sort that its note names. Unless the quantity names an element, that atom can be of another element from one member to the next, as the one that binds comes first. Outside metals each face has its own zero, its vacuum level, so a change of binding energy between faces includes that of their potentials, and spectra wouldn't show it as it stands. Members can differ in their site and coverage, and their own records have the known errors."], "members": [{"member": "bare Cu(111)", "note": "2p3/2 of Cr in C5CrO5, bonded to 5 C, and to 2 Cu of the surface; counted from free Cr(CO)6's Cr bonded to 6 C; its sort is unchecked against measurements", "r²SCAN": -2.48, "RPBE": -2.6, "PBEsol": -2.46}, {"member": "bare Ru(0001)", "note": "2p3/2 of Cr in C4CrO4, bonded to 4 C, and to 3 Ru of the surface; counted from free Cr(CO)6's Cr bonded to 6 C; its sort is unchecked against measurements", "r²SCAN": -2.95, "RPBE": -2.98, "PBEsol": -2.81}, {"member": "bare Rh(111)", "note": "2p3/2 of Cr in C4CrO4, bonded to 4 C, and to 3 Rh of the surface; counted from free Cr(CO)6's Cr bonded to 6 C; its sort is unchecked against measurements", "r²SCAN": -2.65, "RPBE": -2.7, "PBEsol": -2.52}, {"member": "bare Ir(111)", "note": "2p3/2 of Cr in C4CrO4, bonded to 4 C, and to 3 Ir of the surface; counted from free Cr(CO)6's Cr bonded to 6 C; its sort is unchecked against measurements", "r²SCAN": -2.32, "RPBE": -2.4, "PBEsol": -2.25}], "agreement": {"margin": 0.1, "all methods": {"on_each_member's_sign": {"agree": 4, "disagree": 0}, "on_each_pair's_order": {"agree": 5, "disagree": 0, "too_close_to_tell": 1}}, "RPBE against r²SCAN": {"on_each_member's_sign": {"agree": 4, "disagree": 0}, "on_each_pair's_order": {"agree": 5, "disagree": 0, "too_close_to_tell": 1}, "mean_difference": -0.07, "mean_absolute_difference_as_percent_of_the_mean_size": 2.7, "mean_absolute_difference_in_changes_between_members_as_percent_of_their_mean_size": 14.6}, "PBEsol against r²SCAN": {"on_each_member's_sign": {"agree": 4, "disagree": 0}, "on_each_pair's_order": {"agree": 5, "disagree": 0, "too_close_to_tell": 1}, "mean_difference": 0.09, "mean_absolute_difference_as_percent_of_the_mean_size": 3.5, "mean_absolute_difference_in_changes_between_members_as_percent_of_their_mean_size": 20.4}}}, {"quantity": "C 1s binding energy from the Fermi level, in eV", "methods_and_checks": ["Plane-wave PAW DFT in VASP 6.6.1, as the difference of total energies with and without a core hole, corrected on a surface for the hole's periodic images. Each functional takes the same structure, which r²SCAN+rVV10 in our DFT code relaxed, mostly from a learned potential's proposal. Each element's binding energies are tied to one measured line, so the functionals' agreement on their size shows little, and it's their changes between members that test them. The runs have a frozen core, and on our test molecules r²SCAN's 2p shifts of Al, Si, P and S were on average 6 to 7% larger than all-electron PySCF's, by up to 0.6 eV, and some metals' were off by as large a share or more. A small shift whose initial- and final-state parts nearly cancel can be off by a larger one. A member with unlike atoms of an element gives the sort that its note names. Unless the quantity names an element, that atom can be of another element from one member to the next, as the one that binds comes first. Outside metals each face has its own zero, its vacuum level, so a change of binding energy between faces includes that of their potentials, and spectra wouldn't show it as it stands. Members can differ in their site and coverage, and their own records have the known errors."], "members": [{"member": "bare Cu(111)", "note": "1s of C in CO, bonded to O, and to Cu of the surface; its sort is unchecked against measurements", "r²SCAN": 286.17, "RPBE": 285.97, "PBEsol": 286.21}, {"member": "bare Ru(0001)", "note": "1s of C in CO, bonded to O, and to 3 Ru of the surface; its sort is unchecked against measurements", "r²SCAN": 285.01, "RPBE": 284.98, "PBEsol": 285.18}, {"member": "bare Rh(111)", "note": "1s of C in CO, bonded to O, and to 3 Rh of the surface; its sort is unchecked against measurements", "r²SCAN": 285.23, "RPBE": 285.2, "PBEsol": 285.39}, {"member": "bare Ir(111)", "note": "1s of C in CO, bonded to O, and to Ir of the surface; its sort is unchecked against measurements", "r²SCAN": 286.14, "RPBE": 285.96, "PBEsol": 286.15}], "agreement": {"margin": 0.1, "all methods": {"on_each_member's_sign": {"agree": 4, "disagree": 0}, "on_each_pair's_order": {"agree": 5, "disagree": 0, "too_close_to_tell": 1}}, "RPBE against r²SCAN": {"on_each_member's_sign": {"agree": 4, "disagree": 0}, "on_each_pair's_order": {"agree": 5, "disagree": 0, "too_close_to_tell": 1}, "mean_difference": -0.11, "mean_absolute_difference_as_percent_of_the_mean_size": 0.0, "mean_absolute_difference_in_changes_between_members_as_percent_of_their_mean_size": 15.0}, "PBEsol against r²SCAN": {"on_each_member's_sign": {"agree": 4, "disagree": 0}, "on_each_pair's_order": {"agree": 5, "disagree": 0, "too_close_to_tell": 1}, "mean_difference": 0.095, "mean_absolute_difference_as_percent_of_the_mean_size": 0.0, "mean_absolute_difference_in_changes_between_members_as_percent_of_their_mean_size": 13.7}}}, {"quantity": "shift from free Cr(CO)6's C bonded to O and Cr, in eV", "methods_and_checks": ["Plane-wave PAW DFT in VASP 6.6.1, as the difference of total energies with and without a core hole, corrected on a surface for the hole's periodic images. Each functional takes the same structure, which r²SCAN+rVV10 in our DFT code relaxed, mostly from a learned potential's proposal. Each element's binding energies are tied to one measured line, so the functionals' agreement on their size shows little, and it's their changes between members that test them. The runs have a frozen core, and on our test molecules r²SCAN's 2p shifts of Al, Si, P and S were on average 6 to 7% larger than all-electron PySCF's, by up to 0.6 eV, and some metals' were off by as large a share or more. A small shift whose initial- and final-state parts nearly cancel can be off by a larger one. A member with unlike atoms of an element gives the sort that its note names. Unless the quantity names an element, that atom can be of another element from one member to the next, as the one that binds comes first. Outside metals each face has its own zero, its vacuum level, so a change of binding energy between faces includes that of their potentials, and spectra wouldn't show it as it stands. Members can differ in their site and coverage, and their own records have the known errors."], "members": [{"member": "bare Cu(111)", "note": "1s of C in CO, bonded to O, and to Cu of the surface; counted from free Cr(CO)6's C bonded to O and Cr; its sort is unchecked against measurements", "r²SCAN": -2.54, "RPBE": -2.64, "PBEsol": -2.43}, {"member": "bare Ru(0001)", "note": "1s of C in CO, bonded to O, and to 3 Ru of the surface; counted from free Cr(CO)6's C bonded to O and Cr; its sort is unchecked against measurements", "r²SCAN": -3.5, "RPBE": -3.37, "PBEsol": -3.21}, {"member": "bare Rh(111)", "note": "1s of C in CO, bonded to O, and to 3 Rh of the surface; counted from free Cr(CO)6's C bonded to O and Cr; its sort is unchecked against measurements", "r²SCAN": -3.19, "RPBE": -3.05, "PBEsol": -2.88}, {"member": "bare Ir(111)", "note": "1s of C in CO, bonded to O, and to Ir of the surface; counted from free Cr(CO)6's C bonded to O and Cr; its sort is unchecked against measurements", "r²SCAN": -1.86, "RPBE": -1.91, "PBEsol": -1.77}], "agreement": {"margin": 0.1, "all methods": {"on_each_member's_sign": {"agree": 4, "disagree": 0}, "on_each_pair's_order": {"agree": 6, "disagree": 0}}, "RPBE against r²SCAN": {"on_each_member's_sign": {"agree": 4, "disagree": 0}, "on_each_pair's_order": {"agree": 6, "disagree": 0}, "mean_difference": 0.03, "mean_absolute_difference_as_percent_of_the_mean_size": 3.8, "mean_absolute_difference_in_changes_between_members_as_percent_of_their_mean_size": 16.2}, "PBEsol against r²SCAN": {"on_each_member's_sign": {"agree": 4, "disagree": 0}, "on_each_pair's_order": {"agree": 6, "disagree": 0}, "mean_difference": 0.2, "mean_absolute_difference_as_percent_of_the_mean_size": 7.2, "mean_absolute_difference_in_changes_between_members_as_percent_of_their_mean_size": 15.1}}}, {"quantity": "O 1s binding energy from the Fermi level, in eV", "methods_and_checks": ["Plane-wave PAW DFT in VASP 6.6.1, as the difference of total energies with and without a core hole, corrected on a surface for the hole's periodic images. Each functional takes the same structure, which r²SCAN+rVV10 in our DFT code relaxed, mostly from a learned potential's proposal. Each element's binding energies are tied to one measured line, so the functionals' agreement on their size shows little, and it's their changes between members that test them. The runs have a frozen core, and on our test molecules r²SCAN's 2p shifts of Al, Si, P and S were on average 6 to 7% larger than all-electron PySCF's, by up to 0.6 eV, and some metals' were off by as large a share or more. A small shift whose initial- and final-state parts nearly cancel can be off by a larger one. A member with unlike atoms of an element gives the sort that its note names. Unless the quantity names an element, that atom can be of another element from one member to the next, as the one that binds comes first. Outside metals each face has its own zero, its vacuum level, so a change of binding energy between faces includes that of their potentials, and spectra wouldn't show it as it stands. Members can differ in their site and coverage, and their own records have the known errors."], "members": [{"member": "bare Cu(111)", "note": "1s of O in C5CrO5, bonded to C; its sort is unchecked against measurements", "r²SCAN": 532.19, "RPBE": 532.14, "PBEsol": 532.19}, {"member": "bare Ru(0001)", "note": "1s of O in C4CrO4, bonded to C, and to Ru of the surface; the mean of 1 at 530.88 and 1 at 531.34 in r²SCAN; its sort is unchecked against measurements", "r²SCAN": 531.11, "RPBE": 531.11, "PBEsol": 531.26}, {"member": "bare Rh(111)", "note": "1s of O in C4CrO4, bonded to C, and to Rh of the surface; its sort is unchecked against measurements", "r²SCAN": 531.0, "RPBE": 531.0, "PBEsol": 531.12}, {"member": "bare Ir(111)", "note": "1s of O in C4CrO4, bonded to C; the mean of 1 at 530.76 and 3 at 531.72 in r²SCAN; its sort is unchecked against measurements", "r²SCAN": 531.48, "RPBE": 531.44, "PBEsol": 531.52}], "agreement": {"margin": 0.1, "all methods": {"on_each_member's_sign": {"agree": 4, "disagree": 0}, "on_each_pair's_order": {"agree": 6, "disagree": 0}}, "RPBE against r²SCAN": {"on_each_member's_sign": {"agree": 4, "disagree": 0}, "on_each_pair's_order": {"agree": 6, "disagree": 0}, "mean_difference": -0.0225, "mean_absolute_difference_as_percent_of_the_mean_size": 0.0, "mean_absolute_difference_in_changes_between_members_as_percent_of_their_mean_size": 4.8}, "PBEsol against r²SCAN": {"on_each_member's_sign": {"agree": 4, "disagree": 0}, "on_each_pair's_order": {"agree": 6, "disagree": 0}, "mean_difference": 0.0775, "mean_absolute_difference_as_percent_of_the_mean_size": 0.0, "mean_absolute_difference_in_changes_between_members_as_percent_of_their_mean_size": 13.5}}}, {"quantity": "shift from free Cr(CO)6's O bonded to C, in eV", "methods_and_checks": ["Plane-wave PAW DFT in VASP 6.6.1, as the difference of total energies with and without a core hole, corrected on a surface for the hole's periodic images. Each functional takes the same structure, which r²SCAN+rVV10 in our DFT code relaxed, mostly from a learned potential's proposal. Each element's binding energies are tied to one measured line, so the functionals' agreement on their size shows little, and it's their changes between members that test them. The runs have a frozen core, and on our test molecules r²SCAN's 2p shifts of Al, Si, P and S were on average 6 to 7% larger than all-electron PySCF's, by up to 0.6 eV, and some metals' were off by as large a share or more. A small shift whose initial- and final-state parts nearly cancel can be off by a larger one. A member with unlike atoms of an element gives the sort that its note names. Unless the quantity names an element, that atom can be of another element from one member to the next, as the one that binds comes first. Outside metals each face has its own zero, its vacuum level, so a change of binding energy between faces includes that of their potentials, and spectra wouldn't show it as it stands. Members can differ in their site and coverage, and their own records have the known errors."], "members": [{"member": "bare Cu(111)", "note": "1s of O in C5CrO5, bonded to C; counted from free Cr(CO)6's O bonded to C; its sort is unchecked against measurements", "r²SCAN": -2.87, "RPBE": -2.93, "PBEsol": -2.78}, {"member": "bare Ru(0001)", "note": "1s of O in C4CrO4, bonded to C, and to Ru of the surface; the mean of 1 at -3.99 and 1 at -3.52 in r²SCAN; counted from free Cr(CO)6's O bonded to C; its sort is unchecked against measurements", "r²SCAN": -3.76, "RPBE": -3.7, "PBEsol": -3.47}, {"member": "bare Rh(111)", "note": "1s of O in C4CrO4, bonded to C, and to Rh of the surface; counted from free Cr(CO)6's O bonded to C; its sort is unchecked against measurements", "r²SCAN": -3.77, "RPBE": -3.71, "PBEsol": -3.49}, {"member": "bare Ir(111)", "note": "1s of O in C4CrO4, bonded to C; the mean of 1 at -3.59 and 3 at -2.63 in r²SCAN; counted from free Cr(CO)6's O bonded to C; its sort is unchecked against measurements", "r²SCAN": -2.87, "RPBE": -2.88, "PBEsol": -2.74}], "agreement": {"margin": 0.1, "all methods": {"on_each_member's_sign": {"agree": 4, "disagree": 0}, "on_each_pair's_order": {"agree": 4, "disagree": 0, "too_close_to_tell": 2}}, "RPBE against r²SCAN": {"on_each_member's_sign": {"agree": 4, "disagree": 0}, "on_each_pair's_order": {"agree": 4, "disagree": 0, "too_close_to_tell": 2}, "mean_difference": 0.0125, "mean_absolute_difference_as_percent_of_the_mean_size": 1.4, "mean_absolute_difference_in_changes_between_members_as_percent_of_their_mean_size": 12.0}, "PBEsol against r²SCAN": {"on_each_member's_sign": {"agree": 4, "disagree": 0}, "on_each_pair's_order": {"agree": 4, "disagree": 0, "too_close_to_tell": 2}, "mean_difference": 0.197, "mean_absolute_difference_as_percent_of_the_mean_size": 6.0, "mean_absolute_difference_in_changes_between_members_as_percent_of_their_mean_size": 20.9}}}, {"quantity": "shift from the substrate's own line, of a surface atom that the species has changed, in eV", "methods_and_checks": ["Plane-wave PAW DFT in VASP 6.6.1, as the difference of total energies with and without a core hole, corrected on a surface for the hole's periodic images. Each functional takes the same structure, which r²SCAN+rVV10 in our DFT code relaxed, mostly from a learned potential's proposal. Each element's binding energies are tied to one measured line, so the functionals' agreement on their size shows little, and it's their changes between members that test them. The runs have a frozen core, and on our test molecules r²SCAN's 2p shifts of Al, Si, P and S were on average 6 to 7% larger than all-electron PySCF's, by up to 0.6 eV, and some metals' were off by as large a share or more. A small shift whose initial- and final-state parts nearly cancel can be off by a larger one. A member with unlike atoms of an element gives the sort that its note names. Unless the quantity names an element, that atom can be of another element from one member to the next, as the one that binds comes first. Outside metals each face has its own zero, its vacuum level, so a change of binding energy between faces includes that of their potentials, and spectra wouldn't show it as it stands. Members can differ in their site and coverage, and their own records have the known errors."], "members": [{"member": "bare Cu(111)", "note": "2p3/2 of surface Cu bonded to 9 Cu, and to C of the species; the mean of 2 at -0.14 and 1 at 0.64 in r²SCAN; its sort is unchecked against measurements", "r²SCAN": 0.12, "RPBE": 0.11, "PBEsol": 0.11}, {"member": "bare Ru(0001)", "note": "3d5/2 of surface Ru bonded to 9 Ru, and to C of the species; its sort is unchecked against measurements", "r²SCAN": -0.39, "RPBE": -0.38, "PBEsol": -0.36}, {"member": "bare Rh(111)", "note": "3d5/2 of surface Rh bonded to 9 Rh, and to C of the species; the mean of 2 at -0.39 and 1 at 0.47 in r²SCAN; its sort is unchecked against measurements", "r²SCAN": -0.1, "RPBE": -0.12, "PBEsol": -0.13}, {"member": "bare Ir(111)", "note": "4f7/2 of surface Ir bonded to 9 Ir, and to C of the species; its sort is unchecked against measurements", "r²SCAN": 0.29, "RPBE": 0.25, "PBEsol": 0.23}], "agreement": {"margin": 0.1, "all methods": {"on_each_member's_sign": {"agree": 3, "disagree": 0, "too_close_to_tell": 1}, "on_each_pair's_order": {"agree": 6, "disagree": 0}}, "RPBE against r²SCAN": {"on_each_member's_sign": {"agree": 3, "disagree": 0, "too_close_to_tell": 1}, "on_each_pair's_order": {"agree": 6, "disagree": 0}, "mean_difference": -0.015, "mean_absolute_difference_as_percent_of_the_mean_size": 8.9, "mean_absolute_difference_in_changes_between_members_as_percent_of_their_mean_size": 7.1}, "PBEsol against r²SCAN": {"on_each_member's_sign": {"agree": 3, "disagree": 0, "too_close_to_tell": 1}, "on_each_pair's_order": {"agree": 6, "disagree": 0}, "mean_difference": -0.0175, "mean_absolute_difference_as_percent_of_the_mean_size": 14.4, "mean_absolute_difference_in_changes_between_members_as_percent_of_their_mean_size": 12.8}}}]}